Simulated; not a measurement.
{"formula": "Ta6W5Mo", "space_group": "Immm", "property": "electric field gradients and quadrupole couplings", "method": {"name": "r²SCAN", "program": "dft", "known_error": "In our tests on 74 crystals, 83 quadrupole couplings of various elements lay typically 10% from the measured ones, and within 25% four times in five, though small ones can be far off."}, "notes": ["Spin–orbit coupling is left out, which can move the gradients at and beside Ta and W. In our tests it moved some heavy elements' by next to nothing, and Bi's in Bi₂Se₃ by over half."], "caution": "Some of these results are doubtful; see the notes after them.", "structure": {"cell": {"a": 4.56, "b": 6.448, "c": 13.679}, "sites": [["Ta", "4g", 0, 0.251, 0], ["Ta", "8l", 0, 0.2495, 0.3337], ["W", "2b", 0, 0.5, 0.5], ["W", "4i", 0, 0, 0.1665], ["W", "4j", 0.5, 0, 0.3325], ["Mo", "2c", 0.5, 0.5, 0]], "relaxed_in": "r²SCAN", "starting_structure": "a calculated one from the Alexandria database"}, "values": {"sites": null}, "ground_state": {"method": "r²SCAN", "program": "dft", "energy_above_hull_meV_per_atom": 10, "magnetic_order": "none"}, "notes_on_the_results": {"notes": ["The gradients are for atoms at rest. Vzz is the tensor's principal value of largest size, in 10²¹ V/m², and η its asymmetry. C_Q is the size of eQVzz/h, for ⁹⁵Mo, which has spin 5/2 and Q = −22 mb (Stone, IAEA, INDC(NDS)-0833, 2021). A site's number counts its element's sites in the structure's order. None is given as a value, since a gradient at Mo didn't settle.", "The gradient at Mo didn't settle, since its Vzz of about −0.12 changes by 0.11 on a coarser mesh of k-points.", "Vzz at other sites: Ta1 −2.01 (with η = 0.91, so of unsure sign), Ta2 +2.00, W1 −0.14, W2 −0.54, W3 −0.38. Vzz at Ta and W is unsure, since it changes much with the k-points.", "At another element's site that isn't called unsure, a coarser mesh of k-points may change the gradient by up to a quarter, or by 0.04 × 10²¹ V/m² where it is small."]}, "run_times": {"this_property": ["r²SCAN single point with electric field gradients, 2 runs (12 atoms): 11 s (960 k-points) and 12 s (480 k-points) on 16 vCPUs (AMD EPYC)."]}}